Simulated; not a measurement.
{"formula": "Hf2Ta2Rh", "space_group": "I4/mmm", "property": "electric field gradients and quadrupole couplings", "method": {"name": "r²SCAN", "program": "dft", "known_error": "In our tests on 74 crystals, 83 quadrupole couplings of various elements lay typically 10% from the measured ones, and within 25% four times in five, though small ones can be far off."}, "notes": ["The gradients are for atoms at rest. Vzz is the tensor's principal value of largest size. A coupling is the size of eQVzz/h, for the isotope's tabulated quadrupole moment Q (Stone, IAEA, INDC(NDS)-0833, 2021).", "Spin–orbit coupling is left out, which can move the gradients at and beside Hf and Ta. In our tests it moved some heavy elements' by next to nothing, and Bi's in Bi₂Se₃ by over half."], "caution": "Some of these results are doubtful; see the notes after them.", "values": {"sites": {"Hf": {"Vzz_1e21_V_per_m2": -2.09, "asymmetry": 0.0, "Vzz_axis": "along c", "isotope": "177Hf", "quadrupole_coupling_size_MHz": 170, "highest_NQR_line_MHz": 36.5}, "Ta": {"Vzz_1e21_V_per_m2": 20.4, "asymmetry": 0.0, "isotope": "181Ta", "quadrupole_coupling_size_MHz": 1560, "highest_NQR_line_MHz": 334}, "Rh": {"Vzz_1e21_V_per_m2": -7.03, "asymmetry": 0.0}}}, "structure": {"cell": {"a": 3.313, "c": 16.685}, "sites": [["Hf", "4e", 0, 0, 0.4035], ["Ta", "4e", 0, 0, 0.2043], ["Rh", "2a", 0, 0, 0]], "relaxed_in": "r²SCAN", "starting_structure": "a calculated one from the Alexandria database"}, "ground_state": {"method": "r²SCAN", "program": "dft", "energy_above_hull_meV_per_atom": 18, "magnetic_order": "none"}, "notes_on_the_results": {"notes": ["At Ta and Rh, a coarser mesh of k-points may change the gradient by up to a quarter, or by 0.04 × 10²¹ V/m² where it is small."]}, "run_times": {"this_property": ["r²SCAN single point with electric field gradients (5 atoms, 5,400 k-points): 12 s on 16 vCPUs (AMD EPYC).", "r²SCAN single point with electric field gradients (5 atoms, 2,048 k-points): 22 s on 4 vCPUs (AMD EPYC).", "Together these used 4.7 vCPU-minutes."]}}